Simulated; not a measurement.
{"formula": "La3CoWO6S3", "space_group": "P6_3/m", "property": "point defect", "of": {"defect": "Ho on La's site"}, "method": {"name": "r²SCAN supercell at one k-point, searched from several starting structures in PBEsol, relaxed in VASP, given its energies by single points in our DFT code, corrected for its size, and set against HSE06's band edges, with the 4f electrons of Ho held in the core, as many as Ho³⁺ has", "program": "VASP 6.6.1 for the supercells' structures, with our DFT code for their energies, our DFT code for the band edges and the permittivity, and pydefect 0.10.1 for the correction", "known_error": "This sort of defect wasn't checked systematically, but donors' levels deeper than 0.1 eV were 0.4 eV from measured ones on average, and anion vacancies' 0.6 eV; any level at which the 4f shell of Ho gains or loses an electron is missing, and so is any charge that needs one; formation energies were 0.5 eV off for Schottky and Frenkel pairs, nearly all in halides, and a like calculation of neutral oxygen vacancies was 0.8 eV off. All those tests but the oxygen vacancies' had VASP's energies for the supercells, and not our DFT code's. The cells weren't relaxed again in our DFT code, which would usually change the energies only slightly."}, "notes": ["Charges from +4 to −2 were calculated, in a supercell of 84 atoms whose images lie 10.9 Å apart. There, at one mean-value k-point, away from Γ, VASP relaxed 23 defect structures with PBEsol, and then, with r²SCAN, the best at each charge that the defect held. A relaxation stops, often at its first step in the second functional, once it is predicted to gain under 4 meV more in the first or 8 meV in the second, and that gain is counted. One that runs out of steps may have up to 50 meV left. The size correction (after Kumagai and Oba) uses a static permittivity of 22 to 25 by axis.", "The 4f electrons of Ho are held in the core, so any band edge, level or trapping that they would bring is left out.", "O₂ is taken as no richer than at 1000 K and 1 bar, and all else is at 0 K.", "The remaining notes are on the crystal's structure and ground state.", "The gap in r²SCAN is typically 20 to 30% too narrow, by our tests."], "caution": "Some of these results are doubtful; see the notes after them.", "values": {"host_band_gap_eV": 1.98, "stable_charges": null, "transition_levels": null, "formation_energy_with_fermi_level_at_valence_band_top_eV": {"0": 0.68}, "formation_energy_with_fermi_level_in_mid_gap_eV": 0.68, "growth_for_these_energies": {"favours_the_defect": "most", "chemical_potentials_from_elements_at_0_K_eV": {"Ho": -6.29, "La": -6.12}, "in_equilibrium_with": ["solid Co₃S₄ from the Materials Project", "solid WS₂ from the Materials Project", "solid CoS₂ from the Materials Project", "solid Ho₂O₂S from the Materials Project", "solid Ho₂WO₆ from the Materials Project"]}}, "structure": {"cell": {"a": 9.385, "c": 5.539}, "sites": [["La", "6h", 0.4055, 0.09, 0.25], ["Co", "2b", 0, 0, 0], ["W", "2c", "1/3", "2/3", 0.25], ["O", "12i", 0.1626, 0.5265, 0.0259], ["S", "6h", 0.0441, 0.8318, 0.25]], "relaxed_in": "r²SCAN", "starting_structure": "a calculated one from the Alexandria database"}, "ground_state": {"method": "r²SCAN", "program": "our DFT code", "energy_above_hull_meV_per_atom": 0, "magnetic_order": "none"}, "notes_on_the_results": {"notes": ["Aligned by the mean electrostatic potential, HSE06's valence-band top lies 0.27 eV below r²SCAN's, and its conduction-band bottom 0.44 eV above r²SCAN's, whose gap is 1.26 eV with the supercell's settings. These values leave out spin–orbit coupling, which hardly changes the ground state's gap. Unless it is said below, a deep level stays put while those edges move, so its depth changes by that edge's shift.", "The formation energies and levels are from single points in our DFT code with r²SCAN, at the same k-point, on the structures that VASP relaxed: the perfect cell's and the defect's at charges of +4, +3, +2 and 0, and also as the trapped hole distorts it. The elements' energies are our DFT code's too, as the chemical potentials are. The structures, the spins, the orbitals that decide which states count and the relaxation that follows a capture are VASP's. So are r²SCAN's own gap and band edges above, and the energy by which the perfect crystal traps a carrier, which therefore compares only roughly with the energies here. Our DFT code holds the 4f electrons of Ho in the core too, with an f projector that was set by agreement with VASP.", "At a charge of 0, it has 6 O at 2.26 to 2.78 Å and 4 S at 2.99 to 3.33 Å, where La had 6 O at 2.45 to 2.70 Å and 4 S at 2.97 to 3.22 Å. At a charge of +1 the defect has the localised hole. It is shared by two Co, which close from 2.78 to 2.57 Å and hold 35% of its orbital each.", "At a charge of +2 it or the atoms near it can rearrange, but the best such structure that was found didn't come out stable: it has 5 O at 2.22 to 2.83 Å and 3 S at 2.86 to 3.02 Å, where La had 6 O at 2.45 to 2.70 Å and 4 S at 2.97 to 3.22 Å (of which 1 O is now 4.56 Å away and 1 S is now 3.44 Å away), and lies 0.3 Å off the site, and 2 O atoms have moved 2.0 Å off their sites, and one O and one S have formed a bond of 1.61 Å.", "The following capture's numbers are only for information, and aren't settled, since the energy of one of its two charges isn't. At a charge of +1 the defect can capture an electron from the conduction-band bottom, which frees 1.60 eV. The atoms then move, by 2.2 amu^½ Å in mass-weighted distance, and give 0.42 eV to phonons, so the emission peaks at 1.18 eV. Of that relaxation, 0.17 eV is the correction for the cell's size, mostly for the ions' polarisation beyond it. The motion and its forces are only those within the cell. By the forces that set off that motion, the phonons' mean energy is 35 meV, and so the Huang–Rhys factor is 12. That makes the band 0.29 eV wide at half its height in the cold, and 0.37 eV at 300 K. The two states' parabolas cross 0.84 eV up, which is the classical barrier to capture without light. Any error in HSE06's gap passes into these energies.", "A state at a charge of +3 isn't counted, since this method can't put a further, loosely held hole on the same footing as the trapped first one.", "A hole traps itself beside it by 0.38 eV, and in the perfect crystal by 0.32 eV, both by VASP, so the defect hardly binds it, and the energy and levels at a charge of +1 aren't counted.", "These numbers aren't settled, and are only for information. A localised carrier's energy is from an orbital of the distorted cell without it, and moves with its band edge from r²SCAN to HSE06. Counted from the valence-band top, the runs put the level (+1/0) at 0.38 eV.", "An electron that might trap itself beside it wasn't sought. Only the nearest neighbours are listed, so longer bonds may be left out. The host's Co may turn high-spin beside a defect, which wasn't sought, so lower states may have been missed. HSE06 may make the gap of a non-magnetic compound of Co far too wide, as it does pyrite's by over 1 eV, so levels may lie nearer one edge or both than is given. The edges' error also passes into the formation energies of charged states, and of those with a shallow or localised carrier.", "At one or more charges, the potentials at the distant atoms, on which the correction for the supercell's size is aligned, disagree among themselves. So that correction is unusually uncertain there, and the values that it's likeliest to spoil aren't given.", "With two or more holes, this defect may have a lower structure than the search found, since the atoms around it can then bond or move in more ways than were tried. So the values that this is likeliest to change aren't given, and the others are for the structures that were found."]}, "run_times": {"this_property": ["Our DFT code, HSE06 single point with band energies (28 atoms, 45 k-points, bands at 3 k-points): 6.4 min on 16 vCPUs (AMD EPYC).", "Our DFT code, r²SCAN single point with band energies (28 atoms, 54 k-points, bands at 4 k-points): 25 s on 4 vCPUs (AMD EPYC).", "Our DFT code, r²SCAN DFPT Γ-point phonons, permittivity and Born charges with their ground state (28 atoms, 96 k-points, further k-points of its own for the field's response): 2.5 min on 16 vCPUs (AMD EPYC).", "pydefect, finite-size charge corrections, 30 runs: 2 to 6 s each on 4 vCPUs, summing to 86 s.", "Our DFT code, r²SCAN single point, 5 runs (84 atoms, 1 k-point): from 14 s (charged cell) to 27 s (spin-polarised, charged cell) on 16 vCPUs (Intel Xeon), summing to 85 s.", "Our DFT code, r²SCAN single point (84 atoms, 1 k-point): 36 s on 4 vCPUs (Intel Xeon).", "Our DFT code, r²SCAN single point with band energies (28 atoms, 54 k-points, bands at 13 k-points): 1.8 min on 4 vCPUs (Intel Xeon).", "Its runs, timed or not, include those on the perfect crystal, and any on an element, but not those behind its hull of competing phases."]}}